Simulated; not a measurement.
{"formula": "InUCl6", "space_group": "R-3", "property": "orbital make-up of the electronic states", "method": {"name": "r²SCAN+U (U = 1 eV on uranium), with Löwdin's projections of the states", "program": "dft", "known_error": "We haven't tested it with a U on an f shell, and without a U another choice of orbitals often changes a share by 10 to 60% of itself, and typically moves a centre by 0.1 eV, or by 0.3 for an early metal's d and 0.7 for a metal's p."}, "notes": ["The DFT code projects the states on free atoms' orbitals, made orthogonal by Löwdin's method, and our own script averages over energy, so counts and shares are approximate.", "A shell's centre is the mean energy of the middle 80% of its filled states, over all its element's atoms, and its marks are the means around their 10% and 90% points. Its count includes its share of the bonds, so a formally empty shell has one too.", "Energies are from the valence-band top, and states are counted down to −12 eV, or −17 for In 5s, In 5p, U 6d and Cl 3p. A shell may have gaps between its marks, so its centre is a mean and needn't be a level. Weight in a distant band can pull a mark far out, and the centre too.", "The U lowers the filled states of the shell that it acts on and raises the empty ones, so these figures depend on its size.", "In reality the 5f states of U are much changed by spin–orbit coupling and by correlation, which are left out, so their figures are only a rough guide.", "The shares of the highest filled and the lowest empty state are means over any states that are degenerate with them. Those within 0.3 eV can differ, since a flatter band nearby can outweigh that state.", "The rest of the states lies in shells that aren't named, such as most elements' outer s, or in no orbital, as between the atoms. Most metals' empty p shells aren't projected on, so their neighbours' counts and shares take in part of that weight.", "The d shell of U is wide enough to take in part of the neighbours' states, so its weight in the filled states can be too high.", "These states are calculated without spin–orbit coupling, which would split In 5p.", "The remaining notes are on the crystal's structure and ground state.", "The ground state's moments on uranium are the spins alone, without the orbital moments that spin–orbit coupling brings. The real moments on uranium, and their order, may be quite different, or they may vanish.", "In our tests on UO₂, CeO₂ and CeF₃, the gap in r²SCAN+U was about 1 to 3 eV too narrow (against the measured gaps in Chen and Kaltsoyannis, J. Phys. Chem. C 126, 11426, 2022; Lukens et al., Chemical Science, 2023; and Itoh et al., Journal of Luminescence, 2009).", "With spin–orbit coupling a gap in r²SCAN+U is usually too narrow, so it needn't be nearer the real one than the gap without.", "r²SCAN+U can choose the wrong magnetic order, or give one to a crystal that really has none."], "caution": "The crystal's structure or ground state is in some doubt; see the notes after the results.", "values": {"filled_shells": {"In 5s": {"electrons_per_atom": 1.9, "centre_eV": -1.63, "lower_mark_eV": -4.2, "upper_mark_eV": -0.1}, "In 5p": {"electrons_per_atom": 0.7, "centre_eV": null, "lower_mark_eV": null, "upper_mark_eV": -2.0}, "U 6d": {"electrons_per_atom": 2.4, "centre_eV": null, "lower_mark_eV": null, "upper_mark_eV": -2.6}, "U 5f": {"electrons_per_atom": 2.6, "centre_eV": -1.58, "lower_mark_eV": -2.5, "upper_mark_eV": -0.7}, "Cl 3p": {"electrons_per_atom": 5.2, "centre_eV": -2.36, "lower_mark_eV": -3.6, "upper_mark_eV": -1.5}}, "shares_within_0.3_eV_of_the_valence_band_top_percent": {"In 5s": 52, "Cl 3p": 35, "U 5f": 8, "U 6d": 2, "the rest": 3}, "shares_within_0.3_eV_of_the_conduction_band_bottom_percent": {"U 5f": 74, "Cl 3p": 21, "In 5p": 1, "In 5s": 1, "the rest": 3}, "shares_of_the_highest_filled_state_percent": {"In 5s": 49, "Cl 3p": 40, "U 5f": 6, "the rest": 4}, "shares_of_the_lowest_empty_state_percent": {"U 5f": 76, "Cl 3p": 19, "In 5p": 2, "the rest": 3}}, "structure": {"cell": {"a": 6.851, "c": 19.299}, "sites": [["In", "3a", 0, 0, 0], ["U", "3b", 0, 0, 0.5], ["Cl", "18f", 0.0118, 0.3873, 0.0907]], "relaxed_in": "r²SCAN+U (U = 1 eV on uranium)", "starting_structure": "a calculated one from the Open Quantum Materials Database"}, "ground_state": {"method": "r²SCAN+U", "program": "dft", "energy_above_hull_meV_per_atom": 186, "magnetic_order": "antiferromagnetic"}, "notes_on_the_results": {"notes": ["Part of In 5p lies far down, among the s bands, which pull its lower mark down to −14.4 eV, and can pull its centre too, which comes out at −5.07 eV, so neither is given as a value.", "Part of U 6d lies far down, among the s bands, which pull its lower mark down to −14.7 eV, and can pull its centre too, which comes out at −5.45 eV, so neither is given as a value.", "The remaining notes are on the crystal's structure and ground state.", "The electrons with a U may settle in several states, and this is the lowest that a search found in this cell."]}, "run_times": {"this_property": ["r²SCAN+U single point with density of states (16 atoms, 48 k-points, 405-point k-mesh for the density of states, spin-polarised): 4.6 min on 16 vCPUs (Intel Xeon)."]}}